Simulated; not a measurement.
{"formula": "NdNi2As2", "space_group": "P4/nmm", "property": "plasma frequency and Fermi velocity", "method": {"name": "r²SCAN", "program": "Our DFT code and BoltzTraP2 26.3.1", "known_error": "In our tests on 28 metals, its plasma frequencies missed the measured ones by 13% in the median and were mostly too high, most of all in the magnets Fe and FeSn, at 1.7 and 2.6 times the measured."}, "notes": ["BoltzTraP2 interpolated the bands from 780 irreducible k-points. The sums over the Fermi surface are at 300 K, without spin–orbit coupling. The plasma frequency is Drude's, unscreened. All electrons are taken to have one mean free path λ, which isn't calculated. Correlations that make electrons heavier are left out.", "The remaining notes are on the crystal's structure and ground state.", "Nd is calculated as trivalent, with its 4f electrons held in the core, so their moment and levels are left out. Its PAW file is pslibrary's, regenerated with an added f projector that was set by agreement with VASP."], "caution": "The crystal's structure or ground state is in some doubt; see the notes after the results.", "values": {"plasma_frequency_eV": 3.91, "rms_fermi_velocity_1e5_m_per_s": 5.42, "resistivity_times_mean_free_path_1e-16_ohm_m2": 18.4, "lowest_plasma_frequency_eV": 3.09, "highest_plasma_frequency_eV": 4.26, "resistivity_times_mean_free_path_along_best_axis_1e-16_ohm_m2": 15.1, "resistivity_times_mean_free_path_along_worst_axis_1e-16_ohm_m2": 32.5}, "structure": {"origin_choice": 2, "cell": {"a": 4.199, "c": 9.373}, "sites": [["Nd", "2c", 0.25, 0.25, 0.2475], ["Ni", "2a", 0.75, 0.25, 0], ["Ni", "2c", 0.25, 0.25, 0.617], ["As", "2b", 0.75, 0.25, 0.5], ["As", "2c", 0.25, 0.25, 0.8717]], "relaxed_in": "r²SCAN", "starting_structure": "a measured one from the Crystallography Open Database"}, "ground_state": {"method": "r²SCAN", "program": "our DFT code", "energy_above_hull_meV_per_atom": 0, "magnetic_order_without_4f_moments": "none"}, "notes_on_the_results": {"notes": ["The plasma frequency is 4.26 eV in the ab plane and 3.09 along c, with a root mean square of 3.91. On their own k-mesh, these sums have 0.33 states per eV and atom at the Fermi level.", "The resistivity times λ is 15.1 × 10⁻¹⁶ Ω m² in the ab plane and 32.5 along c, with a harmonic mean of 18.4.", "The remaining notes are on the crystal's structure and ground state.", "Learned potentials relaxed some other structures of this formula and put them higher, and DFT didn't calculate them, so one may still be lower."]}, "run_times": {"this_property": ["Our DFT code, r²SCAN single point with band energies (10 atoms, 294 k-points, bands at 56 k-points): 20 s on 4 vCPUs (AMD EPYC).", "Our DFT code, r²SCAN single point with band energies, 6 runs (10 atoms, 294 k-points): from 11 s (bands at 126 k-points) to 22 s (bands at 780 k-points) on 16 vCPUs (AMD EPYC), summing to 92 s.", "BoltzTraP2, band interpolation and Boltzmann transport, 4 runs (10 atoms): from 3 s (6 bands, 56 irreducible k-points) to 8 s (7 bands, 780 irreducible k-points) on 4 vCPUs (AMD EPYC), summing to 20 s.", "Together these used 27 vCPU-minutes."]}}